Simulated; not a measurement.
{"formula": "HoCuS2", "space_group": "Pnma", "property": "point defect", "of": {"defect": "Cu vacancy"}, "method": {"name": "r²SCAN supercell at one k-point, searched from several starting structures in PBEsol, corrected for its size, and set against HSE06's band edges", "program": "VASP 6.6.1, with our DFT code for the band edges and the permittivity, and pydefect 0.10.1 for the correction"}, "notes": ["Charges from +1 to −1 were calculated, in a supercell of 64 atoms whose images lie 10.0 Å apart. There, at one mean-value k-point, away from Γ, VASP relaxed five defect structures with PBEsol, and then, with r²SCAN, the best at each charge that the defect held. A relaxation stops, often at its first step in the second functional, once it is predicted to gain under 4 meV more in the first or 8 meV in the second, and that gain is counted. One that runs out of steps may have up to 50 meV left. The size correction (after Kumagai and Oba) uses a static permittivity of 13.4 to 16.3 by axis.", "Aligned by the mean electrostatic potential, HSE06's valence-band top lies 0.63 eV below r²SCAN's, and its conduction-band bottom 0.09 eV above r²SCAN's, whose gap is 1.90 eV with the supercell's settings. The 4f electrons of Ho are held in the core, so any band edge, level or trapping that they would bring is left out. Unless it is said below, a deep level stays put while those edges move, so its depth changes by that edge's shift.", "The remaining notes are on the crystal's structure and ground state.", "Ho is calculated as trivalent, with its 4f electrons held in the core, so their moment and levels are left out. Its PAW file is pslibrary's, regenerated with an added f projector that was set by agreement with VASP.", "r²SCAN puts Cu's and Ag's filled d levels too high, so such a compound's gap is typically 0.6 to 1.1 eV too narrow, and can close."], "caution": "Some of these results are doubtful; see the notes after them.", "values": {"host_band_gap_eV": 2.63, "stable_charges": [0, -1], "transition_levels": [{"charges": "0/-1", "above_valence_band_eV": 0.05, "below_conduction_band_eV": 2.58, "kind": "shallow acceptor"}], "formation_energy_with_fermi_level_at_valence_band_top_eV": {"0": 1.07, "-1": 1.12}, "formation_energy_with_fermi_level_in_mid_gap_eV": -0.2, "growth_for_these_energies": {"favours_the_defect": "most", "chemical_potentials_from_elements_at_0_K_eV": {"Cu": -0.26}, "in_equilibrium_with": ["solid Ho₂S₃ (structure by analogy)", "solid CuS from the Materials Project"]}, "opposite_growth": {"chemical_potentials_from_elements_at_0_K_eV": {"Cu": 0.0}, "in_equilibrium_with": ["elemental Cu"], "adds_to_formation_energy_eV": 0.26}}, "structure": {"cell": {"a": 13.345, "b": 3.925, "c": 6.225}, "sites": [["Ho", "4c", 0.1342, 0.25, 0.0009], ["Cu", "4c", 0.4562, 0.25, 0.1225], ["S", "4c", 0.2965, 0.25, 0.258], ["S", "4c", 0.4606, 0.25, 0.7452]], "relaxed_in": "r²SCAN", "starting_structure": "a measured one from the Crystallography Open Database"}, "ground_state": {"method": "r²SCAN", "program": "our DFT code", "energy_above_hull_meV_per_atom": 0, "magnetic_order_without_4f_moments": "none"}, "notes_on_the_results": {"notes": ["The level (0/−1) is shallow: no deeper state of its hole was found by a search that began in PBEsol, and a hydrogen-like model with a calculated band mass of 0.81 free-electron masses binds it by roughly 0.052 eV.", "At a charge of −1, its 4 nearest S (at first 2.29 to 2.40 Å away) move about 0.05 Å outwards, and its 2 nearest Cu (at first 2.75 Å away) move about 0.05 Å inwards.", "With the Fermi level less than 1.51 eV below the conduction-band bottom its energy is below zero, so it would form until it had pushed the Fermi level back.", "HSE06 often makes so wide a gap too narrow, by a few tenths of an eV or, in the widest, by over 2 eV, so levels may lie further from one edge or both than is given, and one just inside the true gap may be missed. The edges' error also passes into the formation energies of charged states, and of those with a shallow or localised carrier."], "on_the_method": {"known_error": "This sort of defect wasn't checked systematically, but donors' levels deeper than 0.1 eV were 0.4 eV from measured ones on average, and anion vacancies' 0.6 eV; formation energies were 0.5 eV off for Schottky and Frenkel pairs, nearly all in halides, and a like calculation of neutral oxygen vacancies was 0.8 eV off."}}, "run_times": {"this_property": ["Our DFT code, r²SCAN single point (16 atoms, 30 k-points): 13 s on 4 vCPUs (AMD EPYC).", "Our DFT code, HSE06 single point with band energies (16 atoms, 30 k-points, bands at 4 k-points): 3.0 min on 16 vCPUs (AMD EPYC).", "Our DFT code, r²SCAN single point with band energies (16 atoms, 64 k-points, bands at 4 k-points): 20 s on 4 vCPUs (AMD EPYC).", "Our DFT code, r²SCAN DFPT Γ-point phonons, permittivity and Born charges with their ground state (16 atoms, 48 k-points, 384-point k-mesh for the field's response in a reduced basis): 8.2 min on 16 vCPUs (AMD EPYC).", "pydefect, finite-size charge corrections, 6 runs: 2 to 3 s each on 4 vCPUs, summing to 14 s.", "Its runs, timed or not, include those on the perfect crystal, and any on an element, but not those behind its hull of competing phases."]}}